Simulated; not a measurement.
{"material": "amorphous BeMgO₂ on GaN", "family": "amorphous insulators on GaN and silicon carbide", "design": {"channel": "GaN", "host": "Be", "guest": "Mg", "share": 0.5, "nitrogen": 0}, "what": "one periodic stack of amorphous BeMgO₂ and GaN(0001), with two interfaces", "formula": "Be37Ga120Mg37H18N120O83", "method": "Quenched from the melt with the learned potential PET-MAD, and partly relaxed in r²SCAN with the channel's inner planes held. The barriers use this stack's line-up, HSE06 edges for the channel, and dielectric-dependent PBE0 edges for the vibrating glass. The channel is two mirrored halves, whose backs are capped with hydrogen and face each other across a gap.", "check_against_measurements": {"summary": "Barriers for holes were compared with 18 photoemission values from three groups, mostly of simple oxides on GaN. A change of insulator within one group's values was 0.63 eV off, against 1.03 eV for predicting no change, but among the metal oxides alone it was hardly better than predicting no change. Barriers for electrons failed the same check (1.6 eV off, no better than no change), and oxynitrides, the interface's own dipole and the other properties are unchecked.", "properties": {"barrier for holes": {"bar": "missed, with an error in a change of 0.63 eV, where 0.5 was allowed and predicting no change gives 1.03", "least_change_taken_as_resolved": "0.65 eV"}}, "failed": {"barrier for electrons": "an error in a change of 1.63 eV, against a bar of 0.50 and 1.60 for predicting no change"}}, "known_limit": "Against 12 measured cases on GaN and SiC, ten of this method's conduction edges were within about 0.8 eV, as often high as low. MgO's was about 3 eV too low, and that of an oxide of Al and Ti 1.5 eV too high. So a change in the barrier for electrons between insulators was no better than predicting none.", "caveats": ["By our own rule, a cell is partly crystallised if its cations' strongest Bragg peak is over half a perfect crystal's. Glassy ones have 0.15 to 0.4 of it, and some lie between.", "The hybrid's gaps of these glasses can miss those of real films by about 2 eV either way. Silica's is 9.9 eV against a measured 8.9 (Afanas'ev and Stesmans, 2000), and MgO's barriers on GaN are 2.3 eV for holes and 0.1 for electrons, against a measured 1.2 and 2.8 (Supardan and colleagues, 2019)."], "against_photoemission": "This very pair wasn't compared. In the check's MgO on GaN, the insulator's conduction edge over the channel's valence edge is 2.91 eV below one group's measured value, and the barrier for holes is 1.12 eV above one group's measured value. This design may miss by another amount.", "quench_ps": 14.4, "partly_crystallised": false, "strongest_bragg_peak_of_the_cations": 0.166, "barriers_ev": {"electrons": 1.951, "holes": 1.815}, "r2scan_gap_at_one_k_point_ev": 2.422, "largest_force_left_ev_angstrom": 0.066, "structure_from_learned_potential": {"lattice_angstrom": [[9.567, 5.524, 0.0], [-9.567, 5.524, 0.0], [0.0, 0.0, 45.99]], "sites_fractional": [["Ga", 0.0013, 0.5011, 0.6093], ["Ga", 0.1746, 0.8406, 0.6093], ["Ga", 0.002, 0.9999, 0.6102], ["Ga", 0.1651, 0.3366, 0.6099], ["Ga", 0.3392, 0.6665, 0.6096], ["Ga", 0.3376, 0.1741, 0.6101], ["Ga", 0.5065, 0.5074, 0.6109], ["Ga", 0.6689, 0.837, 0.6102], ["Ga", 0.5057, 0.0081, 0.6095], ["Ga", 0.673, 0.3403, 0.6092], ["Ga", 0.8431, 0.6703, 0.6091], ["Ga", 0.8314, 0.1648, 0.6095], ["N", 0.1728, 0.6708, 0.5968], ["N", 0.3398, 0.0087, 0.5961], ["N", 0.1683, 0.1694, 0.5968], ["N", 0.3363, 0.4999, 0.5962], ["N", 0.5026, 0.8378, 0.596], ["N", 0.5021, 0.3392, 0.5966], ["N", 0.6744, 0.6727, 0.5966], ["N", 0.836, 0.9997, 0.5959], ["N", 0.669, 0.1715, 0.5953], ["N", 0.8383, 0.5042, 0.5944], ["N", 0.0075, 0.8378, 0.5957], ["N", 0.9981, 0.3327, 0.5957], ["Ga", 0.1675, 0.6671, 0.5539], ["Ga", 0.3345, 0.0015, 0.5535], ["Ga", 0.1668, 0.1669, 0.554], ["Ga", 0.3339, 0.4997, 0.5537], ["Ga", 0.5005, 0.834, 0.5536], ["Ga", 0.5001, 0.3342, 0.5539], ["Ga", 0.6677, 0.6675, 0.5539], ["Ga", 0.8336, 0.9997, 0.5536], ["Ga", 0.667, 0.1674, 0.5533], ["Ga", 0.8339, 0.5004, 0.5529], ["Ga", 0.0008, 0.8339, 0.5534], ["Ga", 0.9995, 0.333, 0.5535], ["N", 0.0, 0.5, 0.5397], ["N", 0.1667, 0.8333, 0.5397], ["N", 0.0, 0.0, 0.5397], ["N", 0.1667, 0.3333, 0.5397], ["N", 0.3333, 0.6667, 0.5397], ["N", 0.3333, 0.1667, 0.5397], ["N", 0.5, 0.5, 0.5397], ["N", 0.6667, 0.8333, 0.5397], ["N", 0.5, 0.0, 0.5397], ["N", 0.6667, 0.3333, 0.5397], ["N", 0.8333, 0.6667, 0.5397], ["N", 0.8333, 0.1667, 0.5397], ["Ga", 0.0, 0.5, 0.4971], ["Ga", 0.1667, 0.8333, 0.4971], ["Ga", 0.0, 0.0, 0.4971], ["Ga", 0.1667, 0.3333, 0.4971], ["Ga", 0.3333, 0.6667, 0.4971], ["Ga", 0.3333, 0.1667, 0.4971], ["Ga", 0.5, 0.5, 0.4971], ["Ga", 0.6667, 0.8333, 0.4971], ["Ga", 0.5, 0.0, 0.4971], ["Ga", 0.6667, 0.3333, 0.4971], ["Ga", 0.8333, 0.6667, 0.4971], ["Ga", 0.8333, 0.1667, 0.4971], ["N", 0.1667, 0.6667, 0.4832], ["N", 0.3333, 1.0, 0.4832], ["N", 0.1667, 0.1667, 0.4832], ["N", 0.3333, 0.5, 0.4832], ["N", 0.5, 0.8333, 0.4832], ["N", 0.5, 0.3333, 0.4832], ["N", 0.6667, 0.6667, 0.4832], ["N", 0.8333, 1.0, 0.4832], ["N", 0.6667, 0.1667, 0.4832], ["N", 0.8333, 0.5, 0.4832], ["N", 0.0, 0.8333, 0.4832], ["N", 1.0, 0.3333, 0.4832], ["Ga", 0.1667, 0.6667, 0.4407], ["Ga", 0.3333, 1.0, 0.4407], ["Ga", 0.1667, 0.1667, 0.4407], ["Ga", 0.3333, 0.5, 0.4407], ["Ga", 0.5, 0.8333, 0.4407], ["Ga", 0.5, 0.3333, 0.4407], ["Ga", 0.6667, 0.6667, 0.4407], ["Ga", 0.8333, 1.0, 0.4407], ["Ga", 0.6667, 0.1667, 0.4407], ["Ga", 0.8333, 0.5, 0.4407], ["Ga", 0.0, 0.8333, 0.4407], ["Ga", 1.0, 0.3333, 0.4407], ["N", 0.0, 0.5, 0.4267], ["N", 0.1667, 0.8333, 0.4267], ["N", 0.0, 0.0, 0.4267], ["N", 0.1667, 0.3333, 0.4267], ["N", 0.3333, 0.6667, 0.4267], ["N", 0.3333, 0.1667, 0.4267], ["N", 0.5, 0.5, 0.4267], ["N", 0.6667, 0.8333, 0.4267], ["N", 0.5, 0.0, 0.4267], ["N", 0.6667, 0.3333, 0.4267], ["N", 0.8333, 0.6667, 0.4267], ["N", 0.8333, 0.1667, 0.4267], ["Ga", 0.0, 0.5, 0.3842], ["Ga", 0.1667, 0.8333, 0.3842], ["Ga", 0.0, 0.0, 0.3842], ["Ga", 0.1667, 0.3333, 0.3842], ["Ga", 0.3333, 0.6667, 0.3842], ["Ga", 0.3333, 0.1667, 0.3842], ["Ga", 0.5, 0.5, 0.3842], ["Ga", 0.6667, 0.8333, 0.3842], ["Ga", 0.5, 0.0, 0.3842], ["Ga", 0.6667, 0.3333, 0.3842], ["Ga", 0.8333, 0.6667, 0.3842], ["Ga", 0.8333, 0.1667, 0.3842], ["N", 0.1667, 0.6667, 0.3703], ["N", 0.3333, 1.0, 0.3703], ["N", 0.1667, 0.1667, 0.3703], ["N", 0.3333, 0.5, 0.3703], ["N", 0.5, 0.8333, 0.3703], ["N", 0.5, 0.3333, 0.3703], ["N", 0.6667, 0.6667, 0.3703], ["N", 0.8333, 1.0, 0.3703], ["N", 0.6667, 0.1667, 0.3703], ["N", 0.8333, 0.5, 0.3703], ["N", 0.0, 0.8333, 0.3703], ["N", 1.0, 0.3333, 0.3703], ["H", 0.3333, 1.0, 0.3481], ["H", 0.1667, 0.1667, 0.3481], ["H", 0.3333, 0.5, 0.3481], ["H", 0.5, 0.8333, 0.3481], ["H", 0.6667, 0.6667, 0.3481], ["H", 0.6667, 0.1667, 0.3481], ["H", 0.8333, 0.5, 0.3481], ["H", 0.0, 0.8333, 0.3481], ["H", 1.0, 0.3333, 0.3481], ["Ga", 0.9971, 0.4975, 0.0004], ["Ga", 0.1649, 0.8309, 0.0016], ["Ga", 0.002, 0.9966, 0.9983], ["Ga", 0.1651, 0.3289, 0.0008], ["Ga", 0.332, 0.6656, 0.0003], ["Ga", 0.3349, 0.1644, 0.0002], ["Ga", 0.4918, 0.5001, 0.9974], ["Ga", 0.6689, 0.8353, 0.0018], ["Ga", 0.4999, 0.9994, 0.0011], ["Ga", 0.6701, 0.3345, 0.9992], ["Ga", 0.8348, 0.6686, 0.9999], ["Ga", 0.8388, 0.1655, 0.0033], ["N", 0.1651, 0.664, 0.014], ["N", 0.334, 0.9982, 0.015], ["N", 0.1674, 0.1632, 0.014], ["N", 0.3292, 0.498, 0.014], ["N", 0.4991, 0.8324, 0.0141], ["N", 0.5011, 0.336, 0.0118], ["N", 0.6622, 0.6631, 0.0129], ["N", 0.8375, 0.9965, 0.0152], ["N", 0.6679, 0.1649, 0.0139], ["N", 0.8325, 0.5013, 0.0141], ["N", 0.0009, 0.8325, 0.0147], ["N", 0.0019, 0.3349, 0.015], ["Ga", 0.1664, 0.6662, 0.0565], ["Ga", 0.3333, 0.9999, 0.057], ["Ga", 0.1663, 0.1655, 0.0563], ["Ga", 0.3333, 0.4997, 0.0564], ["Ga", 0.4997, 0.8332, 0.0567], ["Ga", 0.5004, 0.3343, 0.0555], ["Ga", 0.6659, 0.6654, 0.0559], ["Ga", 0.8346, 0.9991, 0.0571], ["Ga", 0.6665, 0.1666, 0.0566], ["Ga", 0.8333, 0.5005, 0.0564], ["Ga", 0.9999, 0.8336, 0.0566], ["Ga", 0.001, 0.3343, 0.0571], ["N", 0.0, 0.5, 0.0704], ["N", 0.1667, 0.8333, 0.0704], ["N", 0.0, 0.0, 0.0704], ["N", 0.1667, 0.3333, 0.0704], ["N", 0.3333, 0.6667, 0.0704], ["N", 0.3333, 0.1667, 0.0704], ["N", 0.5, 0.5, 0.0704], ["N", 0.6667, 0.8333, 0.0704], ["N", 0.5, 0.0, 0.0704], ["N", 0.6667, 0.3333, 0.0704], ["N", 0.8333, 0.6667, 0.0704], ["N", 0.8333, 0.1667, 0.0704], ["Ga", 0.0, 0.5, 0.1129], ["Ga", 0.1667, 0.8333, 0.1129], ["Ga", 0.0, 0.0, 0.1129], ["Ga", 0.1667, 0.3333, 0.1129], ["Ga", 0.3333, 0.6667, 0.1129], ["Ga", 0.3333, 0.1667, 0.1129], ["Ga", 0.5, 0.5, 0.1129], ["Ga", 0.6667, 0.8333, 0.1129], ["Ga", 0.5, 0.0, 0.1129], ["Ga", 0.6667, 0.3333, 0.1129], ["Ga", 0.8333, 0.6667, 0.1129], ["Ga", 0.8333, 0.1667, 0.1129], ["N", 0.1667, 0.6667, 0.1269], ["N", 0.3333, 1.0, 0.1269], ["N", 0.1667, 0.1667, 0.1269], ["N", 0.3333, 0.5, 0.1269], ["N", 0.5, 0.8333, 0.1269], ["N", 0.5, 0.3333, 0.1269], ["N", 0.6667, 0.6667, 0.1269], ["N", 0.8333, 1.0, 0.1269], ["N", 0.6667, 0.1667, 0.1269], ["N", 0.8333, 0.5, 0.1269], ["N", 0.0, 0.8333, 0.1269], ["N", 1.0, 0.3333, 0.1269], ["Ga", 0.1667, 0.6667, 0.1694], ["Ga", 0.3333, 1.0, 0.1694], ["Ga", 0.1667, 0.1667, 0.1694], ["Ga", 0.3333, 0.5, 0.1694], ["Ga", 0.5, 0.8333, 0.1694], ["Ga", 0.5, 0.3333, 0.1694], ["Ga", 0.6667, 0.6667, 0.1694], ["Ga", 0.8333, 1.0, 0.1694], ["Ga", 0.6667, 0.1667, 0.1694], ["Ga", 0.8333, 0.5, 0.1694], ["Ga", 0.0, 0.8333, 0.1694], ["Ga", 1.0, 0.3333, 0.1694], ["N", 0.0, 0.5, 0.1833], ["N", 0.1667, 0.8333, 0.1833], ["N", 0.0, 0.0, 0.1833], ["N", 0.1667, 0.3333, 0.1833], ["N", 0.3333, 0.6667, 0.1833], ["N", 0.3333, 0.1667, 0.1833], ["N", 0.5, 0.5, 0.1833], ["N", 0.6667, 0.8333, 0.1833], ["N", 0.5, 0.0, 0.1833], ["N", 0.6667, 0.3333, 0.1833], ["N", 0.8333, 0.6667, 0.1833], ["N", 0.8333, 0.1667, 0.1833], ["Ga", 0.0, 0.5, 0.2259], ["Ga", 0.1667, 0.8333, 0.2259], ["Ga", 0.0, 0.0, 0.2259], ["Ga", 0.1667, 0.3333, 0.2259], ["Ga", 0.3333, 0.6667, 0.2259], ["Ga", 0.3333, 0.1667, 0.2259], ["Ga", 0.5, 0.5, 0.2259], ["Ga", 0.6667, 0.8333, 0.2259], ["Ga", 0.5, 0.0, 0.2259], ["Ga", 0.6667, 0.3333, 0.2259], ["Ga", 0.8333, 0.6667, 0.2259], ["Ga", 0.8333, 0.1667, 0.2259], ["N", 0.1667, 0.6667, 0.2398], ["N", 0.3333, 1.0, 0.2398], ["N", 0.1667, 0.1667, 0.2398], ["N", 0.3333, 0.5, 0.2398], ["N", 0.5, 0.8333, 0.2398], ["N", 0.5, 0.3333, 0.2398], ["N", 0.6667, 0.6667, 0.2398], ["N", 0.8333, 1.0, 0.2398], ["N", 0.6667, 0.1667, 0.2398], ["N", 0.8333, 0.5, 0.2398], ["N", 0.0, 0.8333, 0.2398], ["N", 1.0, 0.3333, 0.2398], ["H", 0.3333, 1.0, 0.262], ["H", 0.1667, 0.1667, 0.262], ["H", 0.3333, 0.5, 0.262], ["H", 0.5, 0.8333, 0.262], ["H", 0.6667, 0.6667, 0.262], ["H", 0.6667, 0.1667, 0.262], ["H", 0.8333, 0.5, 0.262], ["H", 0.0, 0.8333, 0.262], ["H", 1.0, 0.3333, 0.262], ["O", 0.0016, 0.7094, 0.8594], ["Be", 0.3915, 0.2688, 0.6799], ["Mg", 0.7694, 0.588, 0.8316], ["O", 0.8498, 0.7694, 0.7547], ["Be", 0.2191, 0.0607, 0.7267], ["Be", 0.8987, 0.7132, 0.7853], ["O", 0.5219, 0.2977, 0.6961], ["O", 0.5084, 0.0503, 0.7349], ["O", 0.6677, 0.4058, 0.8526], ["Mg", 0.0028, 0.8352, 0.6772], ["O", 0.5281, 0.9466, 0.8417], ["Mg", 0.5908, 0.0021, 0.8827], ["O", 0.6747, 0.0155, 0.6948], ["O", 0.0022, 0.991, 0.6506], ["O", 0.4483, 0.5993, 0.8677], ["Be", 0.2557, 0.0127, 0.6652], ["O", 0.1566, 0.0684, 0.8162], ["Be", 0.9804, 0.8326, 0.9463], ["Be", 0.0538, 0.4358, 0.7331], ["Be", 0.7618, 0.0147, 0.9495], ["O", 0.2054, 0.8703, 0.6496], ["Be", 0.5783, 0.7457, 0.8853], ["O", 0.4828, 0.811, 0.8997], ["O", 0.9955, 0.8115, 0.9134], ["Mg", 0.1915, 0.1555, 0.9413], ["O", 0.7755, 0.1088, 0.7415], ["Be", 0.8474, 0.3934, 0.9457], ["O", 0.8435, 0.7046, 0.9609], ["O", 0.8372, 0.2192, 0.7937], ["O", 0.6503, 0.8446, 0.6515], ["Be", 0.0531, 0.5913, 0.8634], ["Be", 0.4731, 0.5912, 0.8354], ["Mg", 0.1653, 0.7929, 0.8312], ["O", 0.1405, 0.4584, 0.7057], ["O", 0.1024, 0.4686, 0.8042], ["O", 0.0501, 0.7309, 0.791], ["Be", 0.2939, 0.1014, 0.8297], ["Be", 0.4, 0.8836, 0.7315], ["O", 0.0094, 0.5361, 0.7443], ["O", 0.9234, 0.053, 0.7754], ["O", 0.5431, 0.1531, 0.8947], ["O", 0.7016, 0.3285, 0.9604], ["Mg", 0.838, 0.9752, 0.6732], ["Mg", 0.5015, 0.844, 0.9408], ["Be", 0.8171, 0.1612, 0.7078], ["Mg", 0.5208, 0.4902, 0.7153], ["O", 0.2843, 0.7607, 0.8], ["O", 0.5294, 0.4438, 0.757], ["O", 0.5316, 0.5465, 0.6508], ["Be", 0.5321, 0.3828, 0.8408], ["O", 0.136, 0.3152, 0.8645], ["Mg", 0.6888, 0.5234, 0.6666], ["O", 0.692, 0.3392, 0.7532], ["O", 0.9478, 0.4342, 0.8622], ["O", 0.2581, 0.5069, 0.9144], ["O", 0.8217, 0.3035, 0.6987], ["O", 0.3043, 0.3274, 0.6947], ["O", 0.4032, 0.623, 0.8091], ["Mg", 0.9646, 0.3035, 0.8372], ["Be", 0.0854, 0.1802, 0.8882], ["O", 0.203, 0.6456, 0.8485], ["O", 0.0025, 0.5017, 0.649], ["Mg", 0.6655, 0.1662, 0.7715], ["O", 0.5193, 0.8332, 0.7428], ["Mg", 0.3112, 0.6656, 0.8836], ["Mg", 0.8321, 0.4675, 0.7202], ["O", 0.2325, 0.3253, 0.7907], ["Be", 0.2469, 0.6164, 0.8169], ["O", 0.8398, 0.3275, 0.9158], ["O", 0.3321, 0.1278, 0.9604], ["O", 0.7014, 0.0491, 0.9233], ["Mg", 0.8588, 0.8473, 0.8941], ["Mg", 0.1389, 0.2809, 0.7205], ["Mg", 0.9198, 0.9908, 0.733], ["O", 0.0213, 0.9853, 0.9583], ["Mg", 0.5044, 0.2438, 0.7366], ["O", 0.8735, 0.6651, 0.6489], ["O", 0.6741, 0.7182, 0.9055], ["Be", 0.335, 0.5372, 0.9445], ["Be", 0.3229, 0.9839, 0.958], ["Be", 0.832, 0.075, 0.8026], ["O", 0.4769, 0.0347, 0.791], ["Be", 0.4431, 0.9914, 0.8243], ["O", 0.3187, 0.1651, 0.6522], ["Mg", 0.4778, 0.8253, 0.7883], ["O", 0.8738, 0.1504, 0.9647], ["O", 0.266, 0.8506, 0.7499], ["Be", 0.6379, 0.909, 0.8349], ["Mg", 0.2882, 0.4919, 0.6762], ["Mg", 0.3781, 0.1516, 0.8811], ["O", 0.9911, 0.4936, 0.9602], ["O", 0.5472, 0.5119, 0.8237], ["O", 0.1167, 0.1071, 0.735], ["Mg", 0.64, 0.2184, 0.6762], ["Mg", 0.1972, 0.2549, 0.8312], ["Be", 0.6725, 0.454, 0.7682], ["Mg", 0.9589, 0.5115, 0.7858], ["O", 0.4712, 0.5321, 0.9578], ["O", 0.3777, 0.2534, 0.8437], ["O", 0.3195, 0.9907, 0.8419], ["Mg", 0.3503, 0.8269, 0.664], ["Mg", 0.6643, 0.6756, 0.9451], ["O", 0.7935, 0.542, 0.7898], ["O", 0.5149, 0.0093, 0.651], ["Mg", 0.0479, 0.4149, 0.8986], ["Be", 0.1299, 0.3776, 0.7836], ["Mg", 0.1346, 0.1713, 0.6685], ["Be", 0.0347, 0.7298, 0.8931], ["O", 0.7077, 0.8815, 0.8613], ["Mg", 0.1486, 0.691, 0.7189], ["O", 0.3688, 0.6679, 0.6499], ["Be", 0.385, 0.0146, 0.7623], ["O", 0.726, 0.5709, 0.7093], ["O", 0.6717, 0.8606, 0.9613], ["O", 0.4708, 0.9919, 0.9597], ["O", 0.9752, 0.0262, 0.876], ["O", 0.2031, 0.9984, 0.696], ["O", 0.9196, 0.1016, 0.8304], ["O", 0.1459, 0.3365, 0.6498], ["O", 0.246, 0.2075, 0.9002], ["O", 0.3284, 0.6678, 0.9594], ["O", 0.0472, 0.3198, 0.754], ["O", 0.0033, 0.6642, 0.6933], ["Be", 0.6485, 0.998, 0.6605], ["Mg", 0.1568, 0.1269, 0.7759], ["Be", 0.4581, 0.7408, 0.7146], ["Be", 0.9643, 0.602, 0.663], ["O", 0.1099, 0.642, 0.9009], ["O", 0.8003, 0.1297, 0.6487], ["Be", 0.9005, 0.1839, 0.7646], ["O", 0.6766, 0.3596, 0.6479], ["Mg", 0.1511, 0.6596, 0.9429], ["O", 0.9617, 0.1573, 0.697], ["Mg", 0.7843, 0.8492, 0.7838], ["Be", 0.0121, 0.2358, 0.9475], ["Mg", 0.9746, 0.9547, 0.8344], ["Be", 0.192, 0.7756, 0.778], ["Mg", 0.318, 0.4116, 0.8873], ["O", 0.9983, 0.2161, 0.9142], ["Mg", 0.7471, 0.3166, 0.8761], ["Mg", 0.4302, 0.474, 0.7885], ["O", 0.323, 0.1104, 0.7541], ["Mg", 0.6098, 0.166, 0.9345], ["O", 0.8606, 0.8525, 0.7018], ["Mg", 0.9774, 0.3348, 0.6711], ["O", 0.4819, 0.6368, 0.6978], ["O", 0.1832, 0.8399, 0.9607], ["O", 0.8571, 0.7812, 0.8135], ["Be", 0.625, 0.9983, 0.7282], ["Be", 0.8344, 0.1792, 0.9071], ["O", 0.6778, 0.9213, 0.8021], ["Be", 0.8478, 0.0473, 0.862], ["O", 0.3469, 0.7828, 0.7043], ["Be", 0.8105, 0.723, 0.722], ["Be", 0.5245, 0.6838, 0.6624], ["O", 0.16, 0.3062, 0.9608], ["O", 0.7987, 0.1537, 0.873]]}, "structure_after_r2scan": {"lattice_angstrom": [[9.567, 5.524, 0.0], [-9.567, 5.524, 0.0], [0.0, 0.0, 45.99]], "sites_fractional": [["Ga", 0.9989, 0.5, 0.6094], ["Ga", 0.1714, 0.8394, 0.6093], ["Ga", 0.9992, 0.9987, 0.6101], ["Ga", 0.1623, 0.3354, 0.6099], ["Ga", 0.3367, 0.6654, 0.6097], ["Ga", 0.3348, 0.1727, 0.6102], ["Ga", 0.5037, 0.5061, 0.6109], ["Ga", 0.6661, 0.8355, 0.6104], ["Ga", 0.5028, 0.0065, 0.6095], ["Ga", 0.6705, 0.3389, 0.6093], ["Ga", 0.8403, 0.6688, 0.609], ["Ga", 0.8286, 0.1633, 0.6096], ["N", 0.1704, 0.6699, 0.5969], ["N", 0.3371, 0.0075, 0.5961], ["N", 0.166, 0.1684, 0.5968], ["N", 0.3338, 0.4989, 0.5962], ["N", 0.5004, 0.8366, 0.596], ["N", 0.4997, 0.3379, 0.5966], ["N", 0.6719, 0.6716, 0.5965], ["N", 0.8335, 0.9985, 0.5959], ["N", 0.6665, 0.1702, 0.5954], ["N", 0.836, 0.5028, 0.5945], ["N", 0.0049, 0.8368, 0.5956], ["N", 0.9955, 0.3317, 0.5957], ["Ga", 0.1672, 0.6671, 0.554], ["Ga", 0.3343, 0.0014, 0.5536], ["Ga", 0.1665, 0.1669, 0.5541], ["Ga", 0.3336, 0.4996, 0.5538], ["Ga", 0.5003, 0.834, 0.5537], ["Ga", 0.4998, 0.3341, 0.554], ["Ga", 0.6675, 0.6675, 0.5539], ["Ga", 0.8333, 0.9996, 0.5537], ["Ga", 0.6668, 0.1673, 0.5534], ["Ga", 0.8337, 0.5002, 0.553], ["Ga", 0.0005, 0.8338, 0.5534], ["Ga", 0.9991, 0.3329, 0.5536], ["N", 0.0, 0.5, 0.5397], ["N", 0.1667, 0.8333, 0.5397], ["N", 0.0, 0.0, 0.5397], ["N", 0.1667, 0.3333, 0.5397], ["N", 0.3333, 0.6667, 0.5397], ["N", 0.3333, 0.1667, 0.5397], ["N", 0.5, 0.5, 0.5397], ["N", 0.6667, 0.8333, 0.5397], ["N", 0.5, 0.0, 0.5397], ["N", 0.6667, 0.3333, 0.5397], ["N", 0.8333, 0.6667, 0.5397], ["N", 0.8333, 0.1667, 0.5397], ["Ga", 0.0, 0.5, 0.4971], ["Ga", 0.1667, 0.8333, 0.4971], ["Ga", 0.0, 0.0, 0.4971], ["Ga", 0.1667, 0.3333, 0.4971], ["Ga", 0.3333, 0.6667, 0.4971], ["Ga", 0.3333, 0.1667, 0.4971], ["Ga", 0.5, 0.5, 0.4971], ["Ga", 0.6667, 0.8333, 0.4971], ["Ga", 0.5, 0.0, 0.4971], ["Ga", 0.6667, 0.3333, 0.4971], ["Ga", 0.8333, 0.6667, 0.4971], ["Ga", 0.8333, 0.1667, 0.4971], ["N", 0.1667, 0.6667, 0.4832], ["N", 0.3333, 1.0, 0.4832], ["N", 0.1667, 0.1667, 0.4832], ["N", 0.3333, 0.5, 0.4832], ["N", 0.5, 0.8333, 0.4832], ["N", 0.5, 0.3333, 0.4832], ["N", 0.6667, 0.6667, 0.4832], ["N", 0.8333, 1.0, 0.4832], ["N", 0.6667, 0.1667, 0.4832], ["N", 0.8333, 0.5, 0.4832], ["N", 0.0, 0.8333, 0.4832], ["N", 1.0, 0.3333, 0.4832], ["Ga", 0.1667, 0.6667, 0.4407], ["Ga", 0.3333, 1.0, 0.4407], ["Ga", 0.1667, 0.1667, 0.4407], ["Ga", 0.3333, 0.5, 0.4407], ["Ga", 0.5, 0.8333, 0.4407], ["Ga", 0.5, 0.3333, 0.4407], ["Ga", 0.6667, 0.6667, 0.4407], ["Ga", 0.8333, 1.0, 0.4407], ["Ga", 0.6667, 0.1667, 0.4407], ["Ga", 0.8333, 0.5, 0.4407], ["Ga", 0.0, 0.8333, 0.4407], ["Ga", 1.0, 0.3333, 0.4407], ["N", 0.0, 0.5, 0.4267], ["N", 0.1667, 0.8333, 0.4267], ["N", 0.0, 0.0, 0.4267], ["N", 0.1667, 0.3333, 0.4267], ["N", 0.3333, 0.6667, 0.4267], ["N", 0.3333, 0.1667, 0.4267], ["N", 0.5, 0.5, 0.4267], ["N", 0.6667, 0.8333, 0.4267], ["N", 0.5, 0.0, 0.4267], ["N", 0.6667, 0.3333, 0.4267], ["N", 0.8333, 0.6667, 0.4267], ["N", 0.8333, 0.1667, 0.4267], ["Ga", 0.0, 0.5, 0.3842], ["Ga", 0.1667, 0.8333, 0.3842], ["Ga", 0.0, 0.0, 0.3842], ["Ga", 0.1667, 0.3333, 0.3842], ["Ga", 0.3333, 0.6667, 0.3842], ["Ga", 0.3333, 0.1667, 0.3842], ["Ga", 0.5, 0.5, 0.3842], ["Ga", 0.6667, 0.8333, 0.3842], ["Ga", 0.5, 0.0, 0.3842], ["Ga", 0.6667, 0.3333, 0.3842], ["Ga", 0.8333, 0.6667, 0.3842], ["Ga", 0.8333, 0.1667, 0.3842], ["N", 0.1667, 0.6667, 0.3703], ["N", 0.3333, 1.0, 0.3703], ["N", 0.1667, 0.1667, 0.3703], ["N", 0.3333, 0.5, 0.3703], ["N", 0.5, 0.8333, 0.3703], ["N", 0.5, 0.3333, 0.3703], ["N", 0.6667, 0.6667, 0.3703], ["N", 0.8333, 1.0, 0.3703], ["N", 0.6667, 0.1667, 0.3703], ["N", 0.8333, 0.5, 0.3703], ["N", 0.0, 0.8333, 0.3703], ["N", 1.0, 0.3333, 0.3703], ["H", 0.3333, 1.0, 0.3481], ["H", 0.1667, 0.1667, 0.3481], ["H", 0.3333, 0.5, 0.3481], ["H", 0.5, 0.8333, 0.3481], ["H", 0.6667, 0.6667, 0.3481], ["H", 0.6667, 0.1667, 0.3481], ["H", 0.8333, 0.5, 0.3481], ["H", 0.0, 0.8333, 0.3481], ["H", 1.0, 0.3333, 0.3481], ["Ga", 0.996, 0.4964, 0.0004], ["Ga", 0.1647, 0.8299, 0.0015], ["Ga", 0.0013, 0.9957, 0.9985], ["Ga", 0.1635, 0.3273, 0.0006], ["Ga", 0.3313, 0.6647, 0.0001], ["Ga", 0.3339, 0.1637, 0.0001], ["Ga", 0.4909, 0.4995, 0.9973], ["Ga", 0.6681, 0.8351, 0.0015], ["Ga", 0.4993, 0.999, 0.0011], ["Ga", 0.6694, 0.334, 0.9992], ["Ga", 0.8335, 0.6679, 0.0001], ["Ga", 0.8375, 0.1644, 0.0032], ["N", 0.1646, 0.663, 0.014], ["N", 0.3335, 0.9978, 0.015], ["N", 0.1669, 0.1623, 0.0141], ["N", 0.3282, 0.497, 0.0139], ["N", 0.4983, 0.8317, 0.014], ["N", 0.5004, 0.3354, 0.0118], ["N", 0.6613, 0.663, 0.013], ["N", 0.8367, 0.9959, 0.0152], ["N", 0.6672, 0.1645, 0.0139], ["N", 0.8321, 0.5009, 0.0141], ["N", 0.0005, 0.8316, 0.0147], ["N", 0.0009, 0.3338, 0.015], ["Ga", 0.1664, 0.6661, 0.0564], ["Ga", 0.3332, 0.9999, 0.0569], ["Ga", 0.1663, 0.1655, 0.0562], ["Ga", 0.3329, 0.4995, 0.0562], ["Ga", 0.4996, 0.8331, 0.0566], ["Ga", 0.5002, 0.3343, 0.0554], ["Ga", 0.6656, 0.6655, 0.0558], ["Ga", 0.8345, 0.999, 0.057], ["Ga", 0.6664, 0.1665, 0.0565], ["Ga", 0.8333, 0.5005, 0.0563], ["Ga", 1.0, 0.8335, 0.0565], ["Ga", 0.001, 0.3342, 0.0569], ["N", 0.0, 0.5, 0.0704], ["N", 0.1667, 0.8333, 0.0704], ["N", 0.0, 0.0, 0.0704], ["N", 0.1667, 0.3333, 0.0704], ["N", 0.3333, 0.6667, 0.0704], ["N", 0.3333, 0.1667, 0.0704], ["N", 0.5, 0.5, 0.0704], ["N", 0.6667, 0.8333, 0.0704], ["N", 0.5, 0.0, 0.0704], ["N", 0.6667, 0.3333, 0.0704], ["N", 0.8333, 0.6667, 0.0704], ["N", 0.8333, 0.1667, 0.0704], ["Ga", 0.0, 0.5, 0.1129], ["Ga", 0.1667, 0.8333, 0.1129], ["Ga", 0.0, 0.0, 0.1129], ["Ga", 0.1667, 0.3333, 0.1129], ["Ga", 0.3333, 0.6667, 0.1129], ["Ga", 0.3333, 0.1667, 0.1129], ["Ga", 0.5, 0.5, 0.1129], ["Ga", 0.6667, 0.8333, 0.1129], ["Ga", 0.5, 0.0, 0.1129], ["Ga", 0.6667, 0.3333, 0.1129], ["Ga", 0.8333, 0.6667, 0.1129], ["Ga", 0.8333, 0.1667, 0.1129], ["N", 0.1667, 0.6667, 0.1269], ["N", 0.3333, 1.0, 0.1269], ["N", 0.1667, 0.1667, 0.1269], ["N", 0.3333, 0.5, 0.1269], ["N", 0.5, 0.8333, 0.1269], ["N", 0.5, 0.3333, 0.1269], ["N", 0.6667, 0.6667, 0.1269], ["N", 0.8333, 1.0, 0.1269], ["N", 0.6667, 0.1667, 0.1269], ["N", 0.8333, 0.5, 0.1269], ["N", 0.0, 0.8333, 0.1269], ["N", 1.0, 0.3333, 0.1269], ["Ga", 0.1667, 0.6667, 0.1694], ["Ga", 0.3333, 1.0, 0.1694], ["Ga", 0.1667, 0.1667, 0.1694], ["Ga", 0.3333, 0.5, 0.1694], ["Ga", 0.5, 0.8333, 0.1694], ["Ga", 0.5, 0.3333, 0.1694], ["Ga", 0.6667, 0.6667, 0.1694], ["Ga", 0.8333, 1.0, 0.1694], ["Ga", 0.6667, 0.1667, 0.1694], ["Ga", 0.8333, 0.5, 0.1694], ["Ga", 0.0, 0.8333, 0.1694], ["Ga", 1.0, 0.3333, 0.1694], ["N", 0.0, 0.5, 0.1833], ["N", 0.1667, 0.8333, 0.1833], ["N", 0.0, 0.0, 0.1833], ["N", 0.1667, 0.3333, 0.1833], ["N", 0.3333, 0.6667, 0.1833], ["N", 0.3333, 0.1667, 0.1833], ["N", 0.5, 0.5, 0.1833], ["N", 0.6667, 0.8333, 0.1833], ["N", 0.5, 0.0, 0.1833], ["N", 0.6667, 0.3333, 0.1833], ["N", 0.8333, 0.6667, 0.1833], ["N", 0.8333, 0.1667, 0.1833], ["Ga", 0.0, 0.5, 0.2259], ["Ga", 0.1667, 0.8333, 0.2259], ["Ga", 0.0, 0.0, 0.2259], ["Ga", 0.1667, 0.3333, 0.2259], ["Ga", 0.3333, 0.6667, 0.2259], ["Ga", 0.3333, 0.1667, 0.2259], ["Ga", 0.5, 0.5, 0.2259], ["Ga", 0.6667, 0.8333, 0.2259], ["Ga", 0.5, 0.0, 0.2259], ["Ga", 0.6667, 0.3333, 0.2259], ["Ga", 0.8333, 0.6667, 0.2259], ["Ga", 0.8333, 0.1667, 0.2259], ["N", 0.1667, 0.6667, 0.2398], ["N", 0.3333, 1.0, 0.2398], ["N", 0.1667, 0.1667, 0.2398], ["N", 0.3333, 0.5, 0.2398], ["N", 0.5, 0.8333, 0.2398], ["N", 0.5, 0.3333, 0.2398], ["N", 0.6667, 0.6667, 0.2398], ["N", 0.8333, 1.0, 0.2398], ["N", 0.6667, 0.1667, 0.2398], ["N", 0.8333, 0.5, 0.2398], ["N", 0.0, 0.8333, 0.2398], ["N", 1.0, 0.3333, 0.2398], ["H", 0.3333, 1.0, 0.262], ["H", 0.1667, 0.1667, 0.262], ["H", 0.3333, 0.5, 0.262], ["H", 0.5, 0.8333, 0.262], ["H", 0.6667, 0.6667, 0.262], ["H", 0.6667, 0.1667, 0.262], ["H", 0.8333, 0.5, 0.262], ["H", 0.0, 0.8333, 0.262], ["H", 1.0, 0.3333, 0.262], ["O", 0.0019, 0.714, 0.8602], ["Be", 0.3838, 0.2651, 0.6799], ["Mg", 0.7525, 0.5799, 0.8305], ["O", 0.8415, 0.7653, 0.7544], ["Be", 0.2127, 0.0589, 0.7267], ["Be", 0.8907, 0.7088, 0.7853], ["O", 0.5139, 0.2935, 0.6961], ["O", 0.4997, 0.047, 0.7349], ["O", 0.656, 0.4014, 0.8529], ["Mg", 0.9961, 0.8327, 0.6768], ["O", 0.5222, 0.9448, 0.8415], ["Mg", 0.587, 0.9999, 0.8823], ["O", 0.6671, 0.0125, 0.6948], ["O", 0.997, 0.9895, 0.6506], ["O", 0.4435, 0.5966, 0.8674], ["Be", 0.2493, 0.0105, 0.6653], ["O", 0.1482, 0.0586, 0.8158], ["Be", 0.9713, 0.8303, 0.9464], ["Be", 0.0481, 0.4345, 0.7332], ["Be", 0.7591, 0.0129, 0.949], ["O", 0.1987, 0.868, 0.6496], ["Be", 0.5737, 0.743, 0.885], ["O", 0.4789, 0.8085, 0.8995], ["O", 0.9914, 0.809, 0.914], ["Mg", 0.1874, 0.1516, 0.9411], ["O", 0.7673, 0.1077, 0.7416], ["Be", 0.8457, 0.3921, 0.9457], ["O", 0.8385, 0.7018, 0.9611], ["O", 0.8309, 0.2137, 0.7943], ["O", 0.6444, 0.8418, 0.6515], ["Be", 0.0482, 0.5908, 0.8635], ["Be", 0.4654, 0.588, 0.835], ["Mg", 0.1624, 0.7934, 0.8318], ["O", 0.1315, 0.4518, 0.7056], ["O", 0.0964, 0.4696, 0.8038], ["O", 0.0433, 0.7297, 0.7912], ["Be", 0.2872, 0.0994, 0.8296], ["Be", 0.3923, 0.8805, 0.7319], ["O", 0.003, 0.5346, 0.7441], ["O", 0.9143, 0.0476, 0.775], ["O", 0.5391, 0.1508, 0.8947], ["O", 0.6998, 0.328, 0.9604], ["Mg", 0.8316, 0.9731, 0.6732], ["Mg", 0.5004, 0.8445, 0.9404], ["Be", 0.8096, 0.1584, 0.7078], ["Mg", 0.5135, 0.4869, 0.7153], ["O", 0.2791, 0.7616, 0.8006], ["O", 0.5212, 0.4409, 0.7571], ["O", 0.5275, 0.5454, 0.6507], ["Be", 0.5203, 0.378, 0.8407], ["O", 0.1268, 0.3113, 0.8651], ["Mg", 0.6837, 0.5216, 0.6665], ["O", 0.6839, 0.3355, 0.7533], ["O", 0.9403, 0.4341, 0.8621], ["O", 0.2559, 0.5035, 0.9143], ["O", 0.8135, 0.3, 0.6986], ["O", 0.2958, 0.3229, 0.6947], ["O", 0.3948, 0.6191, 0.8087], ["Mg", 0.9476, 0.296, 0.8374], ["Be", 0.0792, 0.1751, 0.8885], ["O", 0.1973, 0.643, 0.8486], ["O", 0.9974, 0.5, 0.649], ["Mg", 0.6594, 0.1643, 0.7723], ["O", 0.5115, 0.8313, 0.7428], ["Mg", 0.3077, 0.6624, 0.8833], ["Mg", 0.8237, 0.4623, 0.7205], ["O", 0.2196, 0.3178, 0.7913], ["Be", 0.2394, 0.6137, 0.8168], ["O", 0.8352, 0.3246, 0.9157], ["O", 0.3291, 0.1256, 0.9605], ["O", 0.6971, 0.0458, 0.9228], ["Mg", 0.8551, 0.8392, 0.8931], ["Mg", 0.1294, 0.2763, 0.7206], ["Mg", 0.9115, 0.9848, 0.733], ["O", 0.0179, 0.9825, 0.9586], ["Mg", 0.4973, 0.2397, 0.7365], ["O", 0.8685, 0.663, 0.6487], ["O", 0.6701, 0.7145, 0.905], ["Be", 0.3363, 0.5381, 0.944], ["Be", 0.3231, 0.9833, 0.9582], ["Be", 0.8275, 0.0701, 0.8026], ["O", 0.4698, 0.0356, 0.7912], ["Be", 0.4377, 0.9916, 0.8244], ["O", 0.3125, 0.1626, 0.6521], ["Mg", 0.4706, 0.8207, 0.7885], ["O", 0.8682, 0.1489, 0.9645], ["O", 0.2584, 0.8488, 0.7503], ["Be", 0.631, 0.9058, 0.8348], ["Mg", 0.2802, 0.4893, 0.6764], ["Mg", 0.373, 0.1461, 0.8804], ["O", 0.9896, 0.4918, 0.9602], ["O", 0.5381, 0.5071, 0.8233], ["O", 0.108, 0.1024, 0.7348], ["Mg", 0.6315, 0.2147, 0.6763], ["Mg", 0.1759, 0.2412, 0.8315], ["Be", 0.664, 0.45, 0.7681], ["Mg", 0.9555, 0.5138, 0.7858], ["O", 0.4697, 0.5302, 0.9577], ["O", 0.3665, 0.2506, 0.8435], ["O", 0.3163, 0.9923, 0.8428], ["Mg", 0.3431, 0.8238, 0.6642], ["Mg", 0.661, 0.6732, 0.9445], ["O", 0.7863, 0.538, 0.7895], ["O", 0.5086, 0.0058, 0.6509], ["Mg", 0.0441, 0.41, 0.8978], ["Be", 0.1204, 0.3742, 0.7839], ["Mg", 0.1281, 0.1696, 0.6686], ["Be", 0.0331, 0.7288, 0.8938], ["O", 0.7021, 0.8795, 0.861], ["Mg", 0.1398, 0.6946, 0.7197], ["O", 0.3632, 0.6657, 0.65], ["Be", 0.3777, 0.0136, 0.7625], ["O", 0.7183, 0.5669, 0.7093], ["O", 0.6695, 0.8595, 0.9611], ["O", 0.4715, 0.9929, 0.9598], ["O", 0.9698, 0.0211, 0.8759], ["O", 0.1986, 0.9965, 0.6961], ["O", 0.9181, 0.0977, 0.8301], ["O", 0.1398, 0.3339, 0.6496], ["O", 0.2388, 0.2013, 0.8999], ["O", 0.3283, 0.6667, 0.9592], ["O", 0.0386, 0.317, 0.7542], ["O", 0.9961, 0.6628, 0.6933], ["Be", 0.6422, 0.995, 0.6605], ["Mg", 0.1471, 0.1208, 0.7759], ["Be", 0.4503, 0.7379, 0.7147], ["Be", 0.9597, 0.6011, 0.663], ["O", 0.1063, 0.6391, 0.9011], ["O", 0.7939, 0.1258, 0.6486], ["Be", 0.8927, 0.1805, 0.7646], ["O", 0.6713, 0.3571, 0.648], ["Mg", 0.1502, 0.6571, 0.9429], ["O", 0.9535, 0.1536, 0.6969], ["Mg", 0.7745, 0.843, 0.7837], ["Be", 0.0075, 0.2321, 0.9475], ["Mg", 0.9675, 0.9446, 0.8345], ["Be", 0.186, 0.7752, 0.7786], ["Mg", 0.3116, 0.4061, 0.8868], ["O", 0.9922, 0.211, 0.9143], ["Mg", 0.7401, 0.3178, 0.8766], ["Mg", 0.4183, 0.4656, 0.7887], ["O", 0.3157, 0.1089, 0.7542], ["Mg", 0.6085, 0.1663, 0.9343], ["O", 0.8537, 0.8487, 0.7014], ["Mg", 0.971, 0.3325, 0.6713], ["O", 0.4747, 0.6341, 0.6978], ["O", 0.187, 0.8381, 0.9609], ["O", 0.8465, 0.7743, 0.8134], ["Be", 0.6173, 0.9972, 0.7282], ["Be", 0.8301, 0.1764, 0.9068], ["O", 0.671, 0.9178, 0.8021], ["Be", 0.8436, 0.0431, 0.8618], ["O", 0.3381, 0.7791, 0.7046], ["Be", 0.8031, 0.7189, 0.7216], ["Be", 0.5185, 0.6811, 0.6624], ["O", 0.1546, 0.2998, 0.9609], ["O", 0.7967, 0.1529, 0.8724]]}, "definitions": "The barrier for holes is the channel's valence edge less the insulator's, and that for electrons is the insulator's conduction edge less the channel's. By our own rule, the glass's valence edge passes over one filled level for every 20 anions, which in oxides usually puts it 0.2 to 0.7 eV under the highest, and with nitrogen can put it further. Its conduction edge passes over up to as many empty levels that are spread over fewer than ten atoms.", "run_times": ["r²SCAN and HSE06 on the channel's crystal (4 atoms): 11 s on 16 vCPUs (Intel Xeon).", "melt, quench and vibrations of the glass with PET-MAD, 6 runs (140 atoms): 1,438 to 3,359 s each on 4 vCPUs (AMD EPYC, Intel Xeon).", "r²SCAN relaxation of the glass in the DFT code, 6 runs (140 atoms): 114 to 483 s each on 16 vCPUs (AMD EPYC, Intel Xeon).", "levels of the glass in the DFT code, once with HSE06 and twice with dielectric-dependent PBE0, 6 runs (140 atoms): 265 to 585 s each on 16 vCPUs (AMD EPYC, Intel Xeon).", "melt and quench of the insulator on the channel with PET-MAD, 10 runs (325 atoms): 763 to 2,789 s each on 16 vCPUs (AMD EPYC, Intel Xeon).", "r²SCAN relaxation of the stack in the DFT code, 10 runs (415 atoms): 359 to 838 s each on 16 vCPUs (AMD EPYC, Intel Xeon)."]}